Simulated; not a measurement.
{"formula": "Na3Mn(CO3)(PO4)", "space_group": "P2_1/m", "property": "orbital make-up of the electronic states", "method": {"name": "r²SCAN+U (U = 1.7 eV on Mn), with Löwdin's projections of the states", "program": "our DFT code", "known_error": "In our tests on eleven compounds of Cr to Ni, VASP's U, which acts on other orbitals than our DFT code's, gave the d states 1 to 9 points more of the valence edge, in one made the lowest empty state another band's, and moved the d states' centre up by up to 0.4 eV and the anion's p down by up to 0.6 in the five where those were compared, while another choice of orbitals often changes a share by 10 to 60% of itself."}, "notes": ["Our DFT code projects the states on free atoms' orbitals, made orthogonal by Löwdin's method, and our own script averages over energy, so counts and shares are approximate.", "A shell's centre is the mean energy of the middle 80% of its filled states, over all its element's atoms, and its marks are the means around their 10% and 90% points. Its count includes its share of the bonds, so a formally empty shell has one too.", "What a shell has below the lowest energy that is counted, as in the 2s bands of N, O and F, is left out, so its count can be short.", "Energies are from the valence-band top, and states are counted down to −12 eV. A shell may have gaps between its marks, so its centre is a mean and needn't be a level. Weight in a distant band can pull a mark far out, and the centre too.", "The U lowers the filled states of the shell that it acts on and raises the empty ones, so these figures depend on its size.", "The shares of the highest filled and the lowest empty state are means over any states that are degenerate with them. Those within 0.3 eV can differ, since a flatter band nearby can outweigh that state.", "The remaining notes are on the crystal's structure and ground state.", "In our tests on oxides of divalent Mn or Ni, the gap in r²SCAN with a U was mostly too narrow, by up to 1.8 eV.", "r²SCAN+U can choose the wrong magnetic order, or give one to a crystal that really has none."], "caution": "Some of these results are doubtful; see the notes after them.", "structure": {"cell": {"a": 5.116, "b": 6.726, "c": 8.972, "beta": 90.33}, "sites": [["Na", "2e", 0.2394, 0.25, 0.4174], ["Na", "4f", 0.247, 0.5005, 0.7579], ["Mn", "2e", 0.7771, 0.25, 0.8626], ["C", "2e", 0.7371, 0.25, 0.5611], ["P", "2e", 0.3004, 0.25, 0.0897], ["O", "2e", 0.1779, 0.25, 0.9326], ["O", "2e", 0.5301, 0.25, 0.6427], ["O", "2e", 0.6019, 0.25, 0.0728], ["O", "2e", 0.7176, 0.25, 0.4183], ["O", "2e", 0.9639, 0.25, 0.6246], ["O", "4f", 0.2186, 0.0661, 0.1813]], "relaxed_in": "r²SCAN+U (U = 1.7 eV on Mn)", "starting_structure": "a measured one from the Crystallography Open Database"}, "values": {"filled_shells": {"Mn 3d": {"electrons_per_atom": 5.2, "centre_eV": -2.1, "lower_mark_eV": -4.7, "upper_mark_eV": -0.2}, "C 2p": {"electrons_per_atom": 1.4, "centre_eV": -6.89, "lower_mark_eV": -7.3, "upper_mark_eV": -6.2}, "P 3p": {"electrons_per_atom": 1.1, "centre_eV": -6.04, "lower_mark_eV": -6.8, "upper_mark_eV": -3.8}, "O 2p": {"electrons_per_atom": 5.0, "centre_eV": -3.89, "lower_mark_eV": -7.5, "upper_mark_eV": -1.6}}, "shares_within_0.3_eV_of_the_valence_band_top_percent": {"Mn 3d": 49, "O 2p": 47, "P 3p": 1, "the rest": 3}, "shares_within_0.3_eV_of_the_conduction_band_bottom_percent": {"O 2p": 2, "Mn 3d": 1, "the rest": 97}, "shares_of_the_highest_filled_state_percent": {"Mn 3d": 53, "O 2p": 43, "the rest": 3}, "shares_of_the_lowest_empty_state_percent": {"the rest": 99}}, "ground_state": {"method": "r²SCAN+U", "program": "our DFT code", "energy_above_hull_meV_per_atom": 0, "magnetic_order": "antiferromagnetic"}, "notes_on_the_results": {"notes": ["The rest of the states lies in shells that aren't named, such as most elements' outer s, or in no orbital, as between the atoms. At the conduction-band bottom it is so large that the named shells are a poor description. Most metals' empty p shells aren't projected on, so their neighbours' counts and shares take in part of that weight."]}, "run_times": {"this_property": ["Our DFT code, r²SCAN+U single point with density of states (52 atoms, 3×3×3 k-mesh, 7×7×7 k-mesh for the density of states, spin-polarised): 3.8 min on 16 vCPUs (AMD EPYC)."]}}